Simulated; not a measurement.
{"formula": "Y2Ag5F12", "space_group": "C2/m", "property": "band gap", "method": {"name": "HSE06, without phonons or spin–orbit coupling", "program": "dft", "known_error": "We have no test on such magnets, and in our tests on 44 magnetic insulators of 3d metals HSE06 missed the measured gap by 0.7 eV on average."}, "notes": ["Whether the gap is direct is judged in the zone of the magnetic cell, which is twice as large as the crystal's primitive cell and folds its bands.", "The remaining notes are on the crystal's structure and ground state.", "r²SCAN can choose the wrong magnetic order, or give one to a crystal that really has none."], "structure": {"cell": {"a": 10.252, "b": 6.998, "c": 8.342, "beta": 89.07}, "sites": [["Ag", "2a", 0, 0, 0], ["Ag", "4i", 0.2629, 0, 0.8428], ["Ag", "4i", 0.2975, 0, 0.1685], ["Y", "4h", 0, 0.2449, 0.5], ["F", "4i", 0.105, 0, 0.3979], ["F", "4i", 0.4021, 0, 0.6023], ["F", "8j", 0.126, 0.2191, 0.0837], ["F", "8j", 0.1352, 0.2292, 0.6928]], "relaxed_in": "r²SCAN", "starting_structure": "a calculated one from the Alexandria database"}, "values": {"band_gap_eV": 1.96, "gap_type": "indirect, but nearly direct", "least_direct_gap_eV": 1.97, "sizes_of_the_largest_moments_within_atomic_spheres_μB": {"Ag": 0.54}}, "ground_state": {"method": "r²SCAN", "program": "dft", "energy_above_hull_meV_per_atom": 125, "band_gap_eV": 0.7, "magnetic_order": "antiferromagnetic"}, "run_times": {"this_property": ["HSE06 single point with band energies (38 atoms, 12 k-points, bands at 6 k-points, spin-polarised): 73 s on 32 vCPUs (AMD EPYC)."]}}